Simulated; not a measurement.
{"formula": "Li2TlI2Br", "space_group": "P-4m2", "property": "refractive index and optical absorption", "method": {"name": "r²SCAN+rVV10 by independent particles, moved to HSE06's gap, without excitons, local fields, phonons or spin–orbit coupling", "program": "dft", "known_error": "In our tests on 54 crystals with direct gaps over 1.2 eV, it missed the refractive index measured below the gap by 3% on average, while Abbe numbers were about a quarter too high, and absorption near the edge was often only half the measured."}, "notes": ["If p, d or f levels of Tl and I form a band edge, spin–orbit coupling mixes them, which can shrink the spread between polarisations.", "The onsets share the error of HSE06's gap. In our tests on ten halides of Tl or Pb, HSE06 without spin–orbit coupling missed the measured gap by 0.3 eV on average, either way.", "In our tests on five halides of Tl or Pb, HSE06's gap with the coupling was 0.4 to 1.0 eV narrower than the measured one.", "The remaining notes are on the crystal's structure and ground state.", "Without spin–orbit coupling, the gap in r²SCAN+rVV10 of a halide of Tl or Pb is typically about 10% too narrow.", "With spin–orbit coupling a gap in r²SCAN+rVV10 is usually too narrow, so it needn't be nearer the real one than the gap without."], "caution": "Some of these results are doubtful; see the notes after them.", "structure": {"cell": {"a": 4.246, "c": 10.324}, "sites": [["Li", "2g", 0, 0.5, 0.3674], ["Tl", "1a", 0, 0, 0], ["I", "2f", 0.5, 0.5, 0.1984], ["Br", "1d", 0, 0, 0.5]], "relaxed_in": "r²SCAN+rVV10", "starting_structure": "a calculated one, made by putting other elements into a structure from the Materials Project or the Crystallography Open Database and relaxing it with the learned potential PET-OMat"}, "values": {"refractive_index_at_long_wavelengths": 2.05, "electronic_permittivity": 4.18, "refractive_index_at_589_nm": 2.13, "refractive_index_at_589_nm_by_polarisation": {"across c": 2.13, "along c": 2.12}, "birefringence_at_long_wavelengths": 0.014, "birefringence_at_589_nm": 0.02, "abbe_number": 17, "onset_of_direct_absorption_at_1_per_μm_eV": 4.2, "onset_above_band_gap_eV": 0.52, "onset_of_direct_absorption_at_10_per_μm_eV": 4.47, "direct_absorption_at_589_nm_per_μm": 0, "efficiency_of_an_ideal_solar_cell_0.5_μm_thick_by_direct_absorption_percent": 0.0}, "ground_state": {"method": "r²SCAN+rVV10", "program": "dft", "energy_above_hull_meV_per_atom": 24, "magnetic_order": "none"}, "notes_on_the_results": {"notes": ["Every transition is moved up by 0.46 eV, which makes the least direct gap 4.19 eV, as in HSE06. The band gap in HSE06 is 3.67 eV, and without phonons nothing is absorbed between the two.", "The transition across r²SCAN+rVV10's least direct gap, at Z, is allowed: its Kane energy 2|p|²/m is 6.11 eV, as a mean over polarisations (9.2 across c and 0.00 along c). That is summed over the 2 transitions within about 0.03 eV of the lowest.", "Some polarisation reaches 1 per μm at 4.19 eV, and at 4.36 eV all of them do, a spread of 0.16 eV. By axis, it is first reached at 4.19 eV across c and 4.36 eV along c.", "Up to 11 eV, the mean ε₂, smoothed by 0.1 eV, has peaks of 9.1 at 5.6 eV and 5.3 at 9.1 eV.", "Spin–orbit coupling, which is left out, narrows the least direct gap by 0.50 eV, and may move the onsets by as much. A solar cell's efficiency could be far from this one."]}, "run_times": {"this_property": ["HSE06 single point with band energies (6 atoms, 36 k-points, bands at 6 k-points): 14 s on 16 vCPUs (Intel Xeon).", "r²SCAN+rVV10 single point with independent-particle optics (6 atoms, 100 k-points, 50-point k-mesh for the optics, 63 bands, k·p interpolation between the k-points): 30 s on 4 vCPUs (Intel Xeon).", "r²SCAN+rVV10 single point with independent-particle optics (6 atoms, 100 k-points, 1 k-point for the optics, 17 empty bands): 16 s on 4 vCPUs (Intel Xeon).", "Together these used 6.8 vCPU-minutes."]}}